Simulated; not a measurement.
{"step": "Ru(CH2CHCHCH2)(CO)3* → Ru(CO)3* + CH2CHCHCH2*", "covered_by": "CO*, 12 in the cell, or 7.5 a nm²", "face": "Ru(0001)", "about": "Part of a network of reactions for the thermal atomic layer deposition of Ru on itself. The slab was cut from the crystal at rev-vdW-DF2's lattice (a = 2.711, c = 4.276 Å), and is 6.4 Å thick, with its lowest 50% of atoms held. In rev-vdW-DF2's tests of this slab with Cl, CO and an adatom, a finer k-mesh than the energies' moved an energy of adsorption by up to 0.01 eV (0.5%), a wider cell (where the site was the same) by 0.01 eV (0.6%), and more held layers by 0.07 eV (3.3%), where the percentages are of those energies' mean size.", "method": "Plane-wave PAW DFT in our DFT code. rev-vdW-DF2 made the structures and vibrations, from starts that learned potentials proposed, and r²SCAN+rVV10, optB88-vdW and RPBE are single points on those structures. optB88-vdW is close kin to rev-vdW-DF2, so their agreement shows little. RPBE has no dispersion, so it binds large fragments too weakly, to the slab and to each other. A star marks what is adsorbed. Energies are electronic, with no zero-point energy unless they say so. PET-MAD ran with D3 dispersion. The slab is Ru100, with its lowest 50 atoms held, in a cell of 1.59 nm² by 25 Å, with a dipole correction. Its k-mesh is 2×2 shifted for structures and 3×3 shifted for energies, which are extrapolated from a Gaussian smearing of 0.2 eV. Each energy had a search for lower electronic states. rev-vdW-DF2's also tested for a magnet, and the other methods have spin only where it found one. In a bond or a structure the slab's atoms are marked (s) and the layer's (l), and z is from the slab's highest atom under the layer alone. Atoms count as bonded within 1.22 times the sum of their covalent radii plus 0.1 Å, and hollows of different stacking aren't told apart. Wavenumbers are with the slab held still, so by the reduced mass the stretch of a bond to one of its atoms is too low, by up to about half where that atom is much the lighter. The layer is held still too, so the stretch of a heavy atom's bond to one of its light atoms can be several times too low. The layer's copies are spectators, and whatever the equation names is added to them. Every structure has that same count, which stay whole on the slab but are arranged anew, and its energy is taken against the layer alone, as its own search arranged it, which needn't be the lowest way. What is added can squeeze the spectators into the rest of a small cell, which can cost more than on a wide face at this coverage. Only a metal atom that is added, bare or in a complex, may bond to spectators, and not if one of its ligands is their like. Any other bond to one counts as another species, and so as another step. Whether such a layer would form, or last at a process's temperature, isn't tested here. Each reactant and product is at its lowest found, in a cell of its own with the whole layer. But Ru(CH2CHCHCH2)(CO)3* was sought by landing the free molecule, so a lower form may lie behind a barrier. A path may pass through such a form, and the values still count from the given one.", "the_layer_alone_in_rev-vdW-DF2": {"copies_by_their_bonds": {"C to 1 Ru": 9, "C to 3 Ru": 3}}, "search": "The learned potential PET-MAD began 64 scans, tried tops in 144 further arrangements of the spectators, and refined the lowest. DFT tried 1 of its lowest paths, and a lower one may exist. Moves between sites, of the spectators too, are taken to be faster than the step.", "known_errors": ["Against 15 barriers of small molecules on Ru, Rh, Ir and NiAl, derived from measurements (three are those of functionals that match molecular beams, one of them RPBE), the mean absolute error was 0.41 eV (46% of the mean size) in rev-vdW-DF2, 0.50 (55%) in r²SCAN+rVV10, 0.35 (39%) in optB88-vdW and 0.16 (18%) in RPBE. On average rev-vdW-DF2 put the 7 from the gas 0.56 eV (77%) too low, the 5 splittings on the surface 0.29 eV (31%) too low and the 3 recombinations 0.28 eV (22%) too high. In rev-vdW-DF2, 29 differences between them of over 0.2 eV (0.87 on average) were 58% off, and 86% had the right sign. So rev-vdW-DF2 missed our pass mark (0.2 eV and 25%, with differences under 50% off and 85% right in sign). RPBE met it. Trends between faces are barely tested. No measured case had a halogen, a precursor or a large ligand, or was on Mo or a silicide.", "In all 26 whole reactions that were checked against tabulated enthalpies (of metal halides, carbonyls and RuO₄), all four methods put the way from the gaseous precursor to the film too far uphill, by a mean 1.6 to 1.9 eV a molecule (47% to 57% of the mean size). Their spread doesn't show this error, and how it's shared among the steps is unknown.", "That check is of clean faces. Among spectators only two values were checked, water's binding among O on Ru and CO's barrier to burning among O on Rh (with 0.44 of a layer, against the measured 0.5), and the mean absolute error was 0.18 eV (20% of the mean size) in rev-vdW-DF2, 0.33 (37%) in r²SCAN+rVV10, 0.18 (21%) in optB88-vdW and 0.27 (30%) in RPBE. These are too few for a pass.", "A lower arrangement may exist. A fragment that is no step's reactant has seldom had such a start.", "Of 161 random states and tops on covered faces, a search twice as long from another seed found one lower by over 0.1 eV for 29 (18%), by 1.12 eV at most, and only a higher one for 25. It found one for 1 of the 2 that had none.", "In 14 random cases with no spin in the narrower cells, VASP's r²SCAN+rVV10 gave the saddles' heights over their two ends within 0.008 eV of this program's on average (1.0% of their mean size), and 0.04 eV at worst."], "outcome": "The top is a saddle that was converged on DFT's forces, with a negative curvature along its mode. DFT relaxations from its two sides gave the structures before and after it. Those could stop at 0.05 eV/Å, so either may be a shelf and no true minimum.", "top_above_the_reactants_eV": {"covered": {"rev-vdW-DF2": 1.42, "r²SCAN+rVV10": 1.37, "optB88-vdW": 1.39, "RPBE": 1.85, "range": "0.48 eV, 32% of their mean size (0.05 eV without RPBE)"}, "clean": {"rev-vdW-DF2": 0.32, "r²SCAN+rVV10": 0.38, "optB88-vdW": 0.28, "RPBE": 0.3}}, "top_above_the_free_molecule_eV": {"covered": {"rev-vdW-DF2": -1.72, "r²SCAN+rVV10": -2.37, "optB88-vdW": -1.45, "RPBE": 2.63, "range": "5.00 eV, 245% of their mean size (0.92 eV without RPBE)", "signs": "differ, but only by RPBE's"}, "clean": {"rev-vdW-DF2": -3.91, "r²SCAN+rVV10": -4.51, "optB88-vdW": -3.73, "RPBE": -1.31}}, "rise_of_the_top_from_the_clean_face_eV": {"rev-vdW-DF2": 2.18, "r²SCAN+rVV10": 2.14, "optB88-vdW": 2.28, "RPBE": 3.94, "range": "1.80 eV, 68% of their mean size (0.14 eV without RPBE)", "signs": "agree"}, "entrance": "PET-MAD pressed the molecule through the layer onto the slab and lifted it off in several ways, and DFT relaxed only the highest point of the lowest one or two, with the height of its centre held and springs that keep its bonds from stretching far, which can raise it. A point whose layer then moved by over 0.8 Å is passed over, so the easiest way in may be lower. It lay 5.7 Å from the slab, and at -0.17 eV against the free molecule in rev-vdW-DF2. So no clear barrier over the gas was seen, but the potential may hide one further in. The layer moved by up to 0.3 Å in that relaxation, so a point further in may lie higher.", "rates": {"about": "By transition-state theory, at kT/h over the highest in free energy of the top and the two sides, with no tunnelling, diffusion or count of equivalent paths. Where two fragments meet, a constant is per site, and is to be multiplied by both coverages. The adsorbate's atoms vibrate harmonically on a rigid slab, with imaginary modes and those under 50 cm⁻¹ raised to that, which understates the entropy of what is loosely bound. They leave out the layer's own vibrations and the entropy of its arrangements. The products apart have no energy here, so no rise to them is counted.", "°C": [200, 300, 400], "forward": {"rev-vdW-DF2_zero_point_change_to_the_top_eV": -0.1, "rev-vdW-DF2_prefactor_over_the_top_at_300_°C_per_s": "3.9e+13", "log10_rate_constant_per_s": {"rev-vdW-DF2": [-0.6, 1.9, 3.7], "r²SCAN+rVV10": [0.0, 2.5, 4.2], "optB88-vdW": [-0.2, 2.3, 4.0], "RPBE": [-5.1, -1.8, 0.6], "range": [5.1, 4.3, 3.6], "range_without_RPBE": [0.6, 0.6, 0.5]}}, "from_the_gas": {"about": "Of an ideal gas that is trapped at every collision, and then either leaves or takes this step, on 15 sites a nm². It assumes a free way to where the path begins, which may be a ready hole in the layer, so the real chance may be orders of magnitude lower.", "collisions_per_site_and_s_at_10_Pa": [5200.0, 4700.0, 4400.0], "log10_chance_per_collision_if_the_way_in_is_free": {"rev-vdW-DF2": [0.0, 0.0, 0.0], "r²SCAN+rVV10": [0.0, 0.0, 0.0], "optB88-vdW": [0.0, 0.0, 0.0], "RPBE": [-34.7, -29.9, -26.4], "range": [34.7, 29.9, 26.4], "range_without_RPBE": [0.0, 0.0, 0.0]}}}, "in_rev-vdW-DF2": {"apart": {"Ru(CH2CHCHCH2)(CO)3*": "Ru to 3 Ru; C to 3 Ru (×3); O to 1 Ru (×3)"}, "along_the_path": {"before": {"eV_against_the_top_on_the_structures_mesh": -0.06, "parting_Ru1–C5_Å": 2.35, "bonded": "Ru to 4 Ru; C to 1 Ru (×4); C to 2 Ru; C to 3 Ru"}, "top": {"eV_against_the_top_on_the_structures_mesh": 0.0, "parting_Ru1–C5_Å": 2.52, "bonded": "Ru to 4 Ru; C to 1 Ru (×5); C to 3 Ru"}, "after": {"eV_against_the_top_on_the_structures_mesh": -0.31, "parting_Ru1–C5_Å": 3.46, "bonded": "Ru to 3 Ru; C to 3 Ru (×2); C to 1 Ru (×4)"}}, "at_the_top": {"bonds_to_the_slab_Å": {"Ru1–Ru(s)": [2.59, 2.62, 3.05, 3.07], "C2–Ru(s)": [2.28], "C5–Ru(s)": [2.18], "C7–Ru(s)": [2.52], "C9–Ru(s)": [2.2], "C14–Ru(s)": [2.09], "C16–Ru(s)": [2.04, 2.09, 2.15]}, "own_bonds_Å": {"Ru1–C5": 2.52, "C2–C5": 1.46, "Ru1–H6": 1.94, "C5–H6": 1.15, "C5–C7": 1.45, "C7–C9": 1.44, "Ru1–C12": 1.91, "C12–O13": 1.15, "Ru1–C14": 1.93, "C14–O15": 1.2, "Ru1–O17": 2.24, "C16–O17": 1.24}, "bader_charge_e": -0.77, "bader_charges_e": {"Ru1": 0.61, "C2": -0.2, "C5": -0.17, "C7": -0.09, "C9": -0.17, "C12": 0.97, "O13": -1.06, "C14": 0.7, "O15": -1.1, "C16": 0.48, "O17": -1.07}, "work_function_eV": {"the_layer_alone": 6.45, "with_it": 6.17}, "wavenumbers_cm-1": "20 53 74 83 100 118 170 177 185 196 205 260 303 314 323 350 358 403 409 424 431 448 464 476 480 511 543 582 668 850 885 940 953 993 1029 1100 1128 1207 1286 1360 1391 1429 1447 1694 2014 2336 2963 3003 3027 3062 3086", "to_the_nearest_spectators_Å": ["H10–O(l) 2.29", "H11–C(l) 2.54", "C16–C(l) 2.79"], "structure_Å": "Ru1 0.00 0.00 2.06; C2 -3.36 0.00 1.96; H3 -3.14 -0.96 2.44; H4 -4.35 0.34 2.29; C5 -2.31 1.00 2.15; H6 -1.54 0.76 2.97; C7 -2.59 2.42 2.11; H8 -1.79 3.07 2.49; C9 -3.91 2.99 2.01; H10 -4.08 3.92 2.54; H11 -4.74 2.29 2.18; C12 1.25 -0.21 3.48; O13 1.99 -0.29 4.35; C14 0.53 1.85 1.90; O15 0.66 2.88 2.49; C16 -0.76 -2.48 1.35; O17 -0.76 -2.05 2.52; Ru(s) -0.61 -1.11 -0.21; Ru(s) -1.95 1.19 0.01; Ru(s) 2.04 -1.07 0.05; Ru(s) 0.75 1.28 -0.10; Ru(s) -3.38 -1.05 -0.06; Ru(s) -3.39 3.53 -0.05; Ru(s) -2.01 -3.43 0.05; Ru(s) 0.70 -3.45 0.12; O(l) -2.53 5.56 2.96; C(l) -7.03 1.27 1.82; C(l) -3.39 -3.40 1.55"}}, "notes": ["Ru(CH2CHCHCH2)(CO)3* is bound differently on the clean face (Ru to 3 Ru; C to 1 Ru (×3); C to 3 Ru (×2); H to 1 Ru), so the two faces' values are of unlike states.", "In RPBE the reactant lies above the free molecule at this structure, so barriers and rates from that state mean little there."], "doubts": ["Some of these results are doubtful; see the notes after them."], "notes_on_the_results": {"doubts": ["Ru(CH2CHCHCH2)(CO)3* on the clean face has a ligand that touches its Ru only by another atom than the usual C, which is 2.66 Å away.", "On a rigid slab the saddle has no imaginary mode, so its lowest one is left out of the rates."]}, "run_times": ["a search for a fragment's layers with the learned potential PET-MAD (162 atoms): 6,387 s on 16 vCPUs (Intel Xeon).", "anneals by molecular dynamics, and relaxations with a learned potential, and not DFT (124 atoms): 108 s on one shared H100.", "relaxations with a learned potential, and not DFT (124 atoms): 2 s on one shared H100.", "rev-vdW-DF2 relaxation of a slab in our DFT code, 4 runs (124 atoms): 232 to 694 s each on 16 vCPUs (AMD EPYC).", "rev-vdW-DF2 single point on a slab in our DFT code, with a search for lower electronic states, 3 runs (124 to 141 atoms): 62 to 3,045 s each on 16 vCPUs (AMD EPYC, Intel Xeon).", "a search for a fragment's poses with the learned potential PET-MAD (117 atoms): 2,322 s on 16 vCPUs (AMD EPYC).", "a search for a step's saddles with the learned potential PET-MAD, 2 runs (117 to 141 atoms): 2,085 to 8,370 s each on 16 vCPUs (AMD EPYC).", "a search for a fragment's poses among spectators with the learned potential PET-MAD (141 atoms): 1,876 s on 16 vCPUs (AMD EPYC).", "rev-vdW-DF2 search for a saddle and its ends in our DFT code, with the learned potential PET-MAD choosing the steps (141 atoms): 2,400 s on 16 vCPUs (Intel Xeon).", "r²SCAN+rVV10 single point on a slab in our DFT code, with a search for lower electronic states, 2 runs (124 to 141 atoms): 342 to 713 s each on 16 vCPUs (AMD EPYC, Intel Xeon).", "optB88-vdW single point on a slab in our DFT code, with a search for lower electronic states, 2 runs (124 to 141 atoms): 107 to 178 s each on 16 vCPUs (AMD EPYC, Intel Xeon).", "RPBE single point on a slab in our DFT code, with a search for lower electronic states, 2 runs (124 to 141 atoms): 95 to 328 s each on 16 vCPUs (AMD EPYC, Intel Xeon).", "rev-vdW-DF2 force constants of an adsorbate by finite differences in our DFT code, 3 runs (141 atoms): 1,159 to 3,145 s each on 16 vCPUs (AMD EPYC, Intel Xeon)."]}